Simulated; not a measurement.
{"formula": "Ba2Ga6O11", "space_group": "Pnnm", "property": "point defect", "of": {"defect": "Si on Ga's site", "site": ["Ga", "8h", 0.1137, 0.2868, 0.2058]}, "method": {"name": "HSE06 supercell at one k-point, with the atoms held where r²SCAN left them after a search in PBEsol, and corrected for its size", "program": "VASP 6.6.1, with our DFT code for the band gap and the permittivities, and pydefect 0.10.1 for the correction"}, "notes": ["Only the nearest neighbours are listed, so longer bonds may be left out.", "The remaining notes are on the crystal's structure and ground state.", "The gap in r²SCAN is typically 20 to 30% too narrow, by our tests."], "caution": "Some of these results are doubtful; see the notes after them.", "values": {"host_band_gap_eV": 4.54, "stable_charges": [1, 0], "transition_levels": [{"charges": "+1/0", "above_valence_band_eV": 4.51, "below_conduction_band_eV": 0.03, "kind": "shallow donor"}]}, "structure": {"cell": {"a": 5.096, "b": 22.998, "c": 8.805}, "sites": [["Ba", "4g", 0.0335, 0.155, 0], ["Ba", "4g", 0.3936, 0.6402, 0], ["Ga", "2a", 0, 0, 0], ["Ga", "2c", 0, 0.5, 0], ["Ga", "4e", 0, 0, 0.3328], ["Ga", "8h", 0.0103, 0.4272, 0.3207], ["Ga", "8h", 0.1137, 0.2868, 0.2058], ["O", "4g", 0.0605, 0.2989, 0], ["O", "4g", 0.3275, 0.0546, 0], ["O", "4g", 0.3279, 0.456, 0], ["O", "8h", 0.0063, 0.6529, 0.3208], ["O", "8h", 0.0278, 0.7835, 0.2632], ["O", "8h", 0.1442, 0.951, 0.1633], ["O", "8h", 0.1777, 0.548, 0.1576]], "relaxed_in": "r²SCAN", "starting_structure": "a calculated one from the Materials Project"}, "ground_state": {"method": "r²SCAN", "program": "our DFT code", "energy_above_hull_meV_per_atom": 0, "magnetic_order": "none"}, "notes_on_the_results": {"notes": ["Charges from +1 to −1 were calculated, in a supercell of 152 atoms whose images lie 10.2 Å apart. There, at one mean-value k-point, away from Γ, VASP relaxed 14 defect structures with PBEsol, and then, with r²SCAN, the best at each charge that the defect held. A relaxation stops, often at its first step in the second functional, once it is predicted to gain under 4 meV more in the first or 8 meV in the second, and that gain is counted. One that runs out of steps may have up to 50 meV left. The size correction (after Kumagai and Oba) uses a static permittivity of 11.5 to 13.1 by axis. Of three sites it is on the one that is lowest at a charge of +1, by 0.14 and 1.12 eV in PBEsol. Its other charges were started only there, and on another site its levels may differ. Of the five sites that Ga has, only three were calculated.", "VASP then ran HSE06 on two of the defect's structures and on the perfect cell, with the atoms held. Those are the states that were stable in r²SCAN or might become so, and the hybrid hasn't tested any other charge. The valence-band top is the perfect cell's highest level, moved by r²SCAN's step from its k-point to the true top, and the gap of 4.5 eV is HSE06's by our DFT code.", "As the Fermi level rises through the gap, the defect's charge goes from +1 to 0. (+1/0) is shallow: no deeper state of its electron was found, and a hydrogen-like model with a calculated band mass of 0.34 free-electron masses binds it by roughly 0.03 eV. No negative state was found to be stable in the gap.", "Counting from the valence-band top, the study from r²SCAN's energies, in the same gap, has (+1/0) shallow, about 0.03 eV from the conduction-band bottom by a hydrogen-like model.", "At a charge of +1, it has 4 O at 1.64 Å, where Ga had 4 O at 1.82 to 1.85 Å.", "A shallow level's depth isn't the hybrid's own, since the model takes its mass and permittivity from the study in r²SCAN. HSE06 often makes so wide a gap too narrow, by a few tenths of an eV or, in the widest, by over 2 eV, so levels may lie further from one edge or both than is given, and one just inside the true gap may be missed."], "on_the_method": {"known_error": "Twenty donors' levels were 0.13 eV from measured ones on average, but the eight deeper than 0.1 eV were 0.3 off and the worst 1.2."}}, "run_times": {"this_property": ["Our DFT code, r²SCAN single point (76 atoms, 15 k-points): 15 s on 16 vCPUs (AMD EPYC).", "Our DFT code, HSE06 single point with band energies (76 atoms, 6 k-points, bands at 1 k-point): 6.0 min on 32 vCPUs (Intel Xeon).", "Our DFT code, r²SCAN single point with band energies (76 atoms, 24 k-points, bands at 4 k-points): 31 s on 16 vCPUs (AMD EPYC).", "Our DFT code, r²SCAN DFPT Γ-point phonons, permittivity and Born charges with their ground state (76 atoms, 15 k-points, further k-points of its own for the field's response): 10 min on 16 vCPUs (AMD EPYC).", "pydefect, finite-size charge corrections, 21 runs: 2 to 11 s each on 4 vCPUs, summing to 74 s.", "Its runs, timed or not, include those on the perfect crystal, and the semilocal search for the defect's structures."]}}